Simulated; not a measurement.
{"formula": "La7CuBr12", "space_group": "R-3", "property": "Bader charges", "method": {"name": "r²SCAN+rVV10, with Bader's analysis of the density", "program": "our DFT code", "known_error": "In our tests on over 100 crystals, our DFT code's and VASP's mean charges of an element differed by 0.01 e in the median, and by about 0.3 e at most, in perchlorates, where our DFT code's match a calculation with all the electrons."}, "notes": ["Sites are numbered by element in the order of the structure's list, and are given only where an element's atoms differ by 0.05 e or more.", "A Bader charge is not an oxidation state: in a salt it's usually smaller, and in an alloy it also counts how the atoms share the space.", "Our own script averages the atoms' charges, and gives any maximum of the density on a bond between two like atoms of a non-metal or metalloid to those atoms.", "Electrons between the atoms, as in an electride, count as an atom's unless the density has a maximum there.", "The remaining notes are on the crystal's structure and ground state.", "r²SCAN binds monovalent Cu in halides too weakly against divalent Cu and the metal, by 0.3 to 0.5 eV for each Cu atom in our tests against measurement. So it makes the real CuCl, CuBr and CuI unstable, and halides with less Cu too stable."], "structure": {"cell": {"a": 15.37, "c": 10.043}, "sites": [["La", "3a", 0, 0, 0], ["La", "18f", 0.0448, 0.1674, 0.3304], ["Cu", "3b", 0, 0, 0.5], ["Br", "18f", 0.0286, 0.5915, 0.1625], ["Br", "18f", 0.0513, 0.1922, 0.8506]], "relaxed_in": "r²SCAN+rVV10", "starting_structure": "a calculated one from the Alexandria database"}, "values": {"mean_charges_e": {"La": 1.59, "Cu": -2.22, "Br": -0.74}, "charges_of_unlike_sites_e": {"La1": 1.53, "La2": 1.6}, "mean_basin_volumes_Å3": {"La": 24.4, "Cu": 32.0, "Br": 39.5}}, "ground_state": {"method": "r²SCAN+rVV10", "program": "our DFT code", "energy_above_hull_meV_per_atom": 53, "magnetic_order": "none"}, "run_times": {"this_property": ["Our DFT code, r²SCAN+rVV10 single point with Bader charges (20 atoms, 162 k-points): 48 s on 16 vCPUs (Intel Xeon)."]}}